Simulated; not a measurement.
{"formula": "CoTa2O6", "space_group": "P4_2/mnm", "property": "relaxed structure and ground state", "method": {"name": "PBE+U (U = 3.32 eV on Co)", "program": "dft", "in_general": "The crystal is relaxed with density functional theory in a plane-wave PAW code, using PBE+U, with spin. That is PBE, a GGA functional, with Dudarev's U of 2.4 eV on V, 2.8 eV on Cr, 3.9 eV on Mn, 3.5 eV on Fe, 3.32 eV on Co, 6.2 eV on Ni, 4.38 eV on Mo and 6.2 eV on W. DFT starts from a learned potential's guess (PET-MAD or PET-OMat) where that lies near the starting structure, and from the starting structure too where the guess goes far. A few collinear magnetic orders are tried wherever a moment survives, and the relaxation keeps the starting symmetry unless such an order, or an order of the orbitals, lowers it. All this is at 0 K, for perfectly ordered crystals, without zero-point energy, spin–orbit coupling or long-range dispersion forces. Each U acts on the metal's d orbitals, made orthogonal to its neighbours' orbitals. The values are those that Wang et al. use (2021, Sci. Rep. 11, 15496), but we refitted V's, Cr's and Fe's to measured enthalpies, since theirs act on other orbitals and are too strong on these. With a U the d electrons can settle in several states, so the DFT code searches for the lowest within the cell. Where its orbitals have less symmetry than the crystal, the atoms are free to follow.", "caveats": ["The reference energies of O₂, F₂, Cl₂ and each metal with a U, and most values of U, were fitted to measured formation enthalpies, which may have included this crystal's."]}, "caution": "Some of these results are doubtful; see the notes after them.", "values": {"volume_Å3_per_atom": 11.8, "density_g_per_cm3": 8.08, "formation_energy_eV_per_atom": -2.797, "band_gap_eV": 2.92, "least_direct_gap_eV": 2.95, "magnetic_order": "antiferromagnetic", "net_spin_moment_μB_per_formula_unit": 0.0, "largest_atomic_spin_moment_μB": 2.59}, "structure": {"cell": {"a": 4.804, "c": 9.206}, "sites": [["Co", "2a", 0, 0, 0], ["Ta", "4e", 0, 0, 0.3307], ["O", "4f", 0.3124, 0.3124, 0], ["O", "8j", 0.2948, 0.2948, 0.3224]], "relaxed_in": "PBE+U (U = 3.32 eV on Co)", "starting_structure": "a measured one from the Crystallography Open Database", "before_relaxation": {"space_group": "P4_2/mnm", "cell": {"a": 4.736, "c": 9.171}, "sites": [["Co", "2a", 0, 0, 0], ["Ta", "4e", 0, 0, 0.3304], ["O", "4f", 0.3109, 0.3109, 0], ["O", "8j", 0.2967, 0.2967, 0.3255]]}}, "measured": ["Measured at an unlisted temperature: a = 4.736 Å and c = 9.171 Å (Reimers et al., Journal of Solid State Chemistry 83, 20, 1989; COD 1530640). The relaxed volume is 3.3% larger. In the measured cell, the relaxed fractional coordinates put every atom within 0.04 Å of its measured place."], "notes_on_the_results": {"notes": ["Relaxed CoTa₂O₆: space group P4_2/mnm, 18 atoms in the primitive cell, 11.80 Å³ per atom, 8.08 g/cm³", "Neighbours: Co has 6 O (2 at 2.12 and 4 at 2.15 Å) [CoO₆ octahedron, angles 81 to 99°]. Ta has 6 O (2 at 1.98, 2 at 2.00 and 2 at 2.01 Å) [TaO₆ octahedron, angles 79 to 96°]. O1 has 2 Ta at 2.01 Å and 1 Co at 2.12 Å. O2 has 2 Ta at 1.98 and 2.00 Å and 1 Co at 2.15 Å. The shortest Co–Ta distance is 3.04 Å and Ta–Ta 3.12 Å.", "Formation energy: −2.797 eV per atom, from Co's fitted energy, bcc Ta (space group Im-3m) and O₂'s fitted energy.", "Magnetism: antiferromagnetic, with no net moment. Spins are opposed in half of the Co–Co pairs at 4.80 Å and in half at 5.72 Å. The spins form (100) layers 2.4 Å apart, two up and two down. The moments within atomic spheres, whose radii are about 0.4 of each atom's shortest bond and so grow with it, are Co ±2.59 μB.", "This is the lowest state found from six collinear starts. On the structure relaxed from parallel spins, rougher runs with fewer k-points give the states these energies in meV per Co, by the share of Co–Co pairs that are opposed: this order (half at 4.80 Å and half at 5.72 Å), −3.2; parallel, 0; all at 4.80 Å and half at 5.72 Å, +0.1; none at 4.80 Å and half at 5.72 Å, +0.2. With the full k-points, and relaxed only where that promised a gain, this state lies 3.1 meV per Co below parallel spins. This order promised next to none, so its structure is the one to which the parallel start relaxed. The list leaves out further states, from +0.4 up.", "Occupations of the d shells' natural orbitals, out of 1 for each spin, with U = 3.32 eV on Co: Co, majority 1.00 × 2, 0.99 × 3 and minority 0.99, 0.98, 0.13, 0.12, 0.04.", "These electrons may settle in several states, and this is the lowest that a search found in this cell.", "Band gap (PBE+U): 2.92 eV, indirect. The least direct gap is 2.95 eV. That is in the zone of the magnetic cell, which is twice as large as the crystal's primitive cell and folds its bands."]}, "run_times": {"this_calculation": ["PBE+U single point, 13 runs: from 4 s (18 atoms, 36 k-points, light settings) to 21 s (36 atoms, 16 k-points, spin-polarised, light settings) on 4 vCPUs (AMD EPYC), summing to 2.2 min.", "PBE+U single point, 2 runs (36 atoms, 96 k-points, spin-polarised): 26 to 32 s each on 16 vCPUs.", "PBE+U search for the lowest filling of the orbitals, 2 runs (spin-polarised, light settings): 12 s (36 atoms, 12 k-points) and 23 s (18 atoms, 18 k-points) on 4 vCPUs (AMD EPYC).", "PBE+U relaxation (18 atoms, 75 k-points, spin-polarised, 6 steps): 14 s on 4 vCPUs (AMD EPYC).", "PBE+U single point with band energies, 2 runs (36 atoms, 96 k-points, spin-polarised): 73 s (bands at 27 k-points) and 3.3 min (bands at 54 k-points) on 16 vCPUs.", "Together these used 1.7 vCPU-hours."]}}